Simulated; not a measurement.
{"formula": "CsAgC2", "space_group": "P4_2/mmc", "property": "spin–orbit splittings at the band edges", "method": {"name": "r²SCAN with spin–orbit coupling", "program": "dft", "known_error": "In our tests on 11 semiconductors with no atom heavier than tellurium, r²SCAN's split-off energies were typically 5% under the measured ones (in Carrier and Wei, arXiv:cond-mat/0403409), while its gaps are usually too narrow, and its spin splittings have had only one test against measurement (Sakano et al., arXiv:1205.3005)."}, "notes": ["The bands, and so the gap, were made self-consistent with spin–orbit coupling, with no atom moved.", "The crystal has an inversion, which with time reversal keeps every level twofold, so no band's spins are split.", "The remaining notes are on the crystal's structure and ground state.", "In an intermetallic compound, boride, carbide or silicide of a transition metal, the gap in r²SCAN can be too wide as well as too narrow."], "values": {"r²SCAN_gap_without_the_coupling_eV": 2.69, "r²SCAN_gap_with_the_coupling_eV": 2.67, "valence_top_at": "M", "conduction_bottom_at": "M", "valence_spin_splitting_meV": 0, "valence_spin_splitting_coefficient_α_eV_Å": 0, "conduction_spin_splitting_meV": 0, "conduction_spin_splitting_coefficient_α_eV_Å": 0}, "structure": {"cell": {"a": 5.276, "c": 8.698}, "sites": [["Cs", "2e", 0, 0, 0.25], ["Ag", "2b", 0.5, 0.5, 0], ["C", "4k", 0.1175, 0.5, 0.5]], "relaxed_in": "r²SCAN", "starting_structure": "a calculated one from the Materials Project"}, "ground_state": {"method": "r²SCAN", "program": "dft", "energy_above_hull_meV_per_atom": 360, "magnetic_order": "none"}, "notes_on_the_results": {"notes": ["Without the coupling, the conduction edge at M has three levels within 291 meV. With it, the second pair of levels there lies 277 meV higher than the first, and the third 317 meV higher. The closest fit to one threefold level has a split-off energy of 65 meV. That doesn't count as a value, since unrelated levels can fit an energy so far under their spread by chance.", "Without the coupling, the valence edge isn't a threefold level that lies clear of the other bands, so it gets no split-off energy."]}, "run_times": {"this_property": ["r²SCAN+SOC single point with band energies (8 atoms, 36 k-points, with a search for the band edges over many further k-points): 6 s on 16 vCPUs (AMD EPYC)."]}}